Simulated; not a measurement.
{"formula": "Bi12SiO20", "space_group": "I23", "property": "band gap under pressure", "method": {"name": "r²SCAN, from cells of slightly less and more volume with the shape and atoms relaxed, at 0 K", "program": "dft", "known_error": "In our tests of r²SCAN on nine mostly stiff crystals without moments, the gap's dE/d ln V was on average 1.0 eV from the measured one and its dE/dP 7 meV per GPa, though a soft crystal's error per GPa can be many times that."}, "notes": ["The slopes leave out spin–orbit coupling, which can change them.", "The remaining notes are on the crystal's structure and ground state.", "With spin–orbit coupling a gap in r²SCAN is usually too narrow, so it needn't be nearer the real one than the gap without."], "caution": "Some of these results are doubtful; see the notes after them.", "structure": {"cell": {"a": 10.147}, "sites": [["Bi", "24f", 0.0162, 0.1759, 0.3178], ["Si", "2a", 0, 0, 0], ["O", "8c", 0.1972, 0.1972, 0.1972], ["O", "8c", 0.4061, 0.4061, 0.4061], ["O", "24f", 0.0136, 0.3667, 0.7503]], "relaxed_in": "r²SCAN", "starting_structure": "a measured one from the Crystallography Open Database"}, "values": {"gap_slope_with_pressure_meV_per_GPa": -3.3, "gap_slope_with_log_volume_eV": 0.21, "least_direct_gap_slope_with_log_volume_eV": null, "hydrostatic_bulk_modulus_GPa": 64.2}, "measured": ["Measured: bulk modulus 63 GPa (powder, synchrotron X-ray diffraction under pressure)."], "ground_state": {"method": "r²SCAN", "program": "dft", "energy_above_hull_meV_per_atom": 0, "band_gap_eV": 2.91, "band_gap_with_spin_orbit_eV": 2.57, "magnetic_order": "none"}, "notes_on_the_results": {"notes": ["With 2% less and more volume (steps of 0.02 in ln V), and the shape and atoms relaxed, the pressure changes by +1.35 and −1.22 GPa, which is a bulk modulus of 64.2 GPa.", "The r²SCAN gap changes by −7 meV when squeezed and by +1 meV when stretched, so dE/d ln V is 0.21 eV and dE/dP is −3.3 meV per GPa. The two sides differ, so that slope is rough.", "The least direct gap changes by −1 meV when squeezed and by −10 meV when stretched. Those make no single slope. The squeezed side alone gives a dE/d ln V of 0.07 eV and the stretched side −0.49, and neither counts as a result.", "A slope of under 1 eV in the volume is within the method's error, so even its sign is unsure.", "The remaining notes are on the crystal's structure and ground state.", "The ground state's band edges weren't searched for again with spin–orbit coupling, so its gap with that may be too wide.", "Without spin–orbit coupling, a wide gap in r²SCAN of an oxide of Bi is typically within about 10% of the measured edge of absorption."]}, "run_times": {"this_property": ["r²SCAN relaxation in a fixed cell, 3 runs (33 atoms, 5×5×5 k-mesh): from 14 s (1 step) to 1.7 min (7 steps) on 16 vCPUs (AMD EPYC), summing to 3.2 min.", "r²SCAN single point with band energies, 2 runs (33 atoms, 3×3×3 k-mesh, bands at 9 k-points): 64 to 66 s each on 4 vCPUs (AMD EPYC).", "r²SCAN single point with band energies (33 atoms, 3×3×3 k-mesh, bands at 9 k-points): 15 s on 16 vCPUs (AMD EPYC).", "Together these used 65 vCPU-minutes."]}}